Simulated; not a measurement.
{"formula": "Ca2YScTe4", "space_group": "P2/m", "property": "optical response and colour of a metal", "method": {"name": "r²SCAN+rVV10", "program": "dft", "known_error": "In our tests on 21 metals, its reflectance near 633 nm missed the measured one by 4 percentage points in the median, but by 19 to 28 in copper, TiN and AuAl₂, and in an earlier test by 38 in VN."}, "notes": ["The spectrum is that of independent particles, without local fields or spin–orbit coupling. The free electrons' damping isn't calculated, but taken as 0.1 eV. The transitions between bands are smeared by 0.1 eV, and their lifetimes, which would smooth peaks and dips, are left out.", "A reflectance is a flat surface's at normal incidence, and the colour is that of its mirror reflection in daylight. They and ε are means over polarisations. The film is free-standing and has that mean ε, and the sunlight is AM1.5G. The sphere is far smaller than the wavelength, and a value for a range is a mean over photon energy. The dip is the lowest clear local minimum from 390 to 750 nm, and its place is only rough.", "The lowest plasmon is taken as the first energy at which ε₁ rises through zero with an ε₂ under 2, or under 5 if that zero is sharp. The strongest peak of energy loss can lie far higher. Over 8 eV ε₁ often grazes zero, so the plasmon can be many eV wide, and another zero could have counted. Its energy hasn't been tested against measurement."], "structure": {"cell": {"a": 7.485, "b": 4.321, "c": 7.621, "beta": 109.06}, "sites": [["Ca", "1a", 0, 0, 0], ["Ca", "1e", 0.5, 0.5, 0], ["Y", "1f", 0, 0.5, 0.5], ["Sc", "1g", 0.5, 0, 0.5], ["Te", "2m", 0.2543, 0, 0.7421], ["Te", "2n", 0.2608, 0.5, 0.2629]], "relaxed_in": "r²SCAN+rVV10", "starting_structure": "a calculated one from the Alexandria database"}, "values": {"unscreened_plasma_energy_of_free_electrons_eV": 3.64, "least_unscreened_plasma_energy_over_polarisations_eV": 2.91, "polarisation_of_plasmon_and_onset": "in the direction in which the crystal conducts best", "lowest_plasmon_eV": 15.43, "interband_onset_eV": null, "reflectance_percent": {"450 nm": 22, "550 nm": 14, "633 nm": 12, "650 nm": 12}, "permittivity_at_633_nm": {"ε1": 2.7, "ε2": 2.0}, "dip_in_reflectance": {"wavelength_nm": 640, "reflectance_percent": 12}, "interband_ε2": {"0.5 eV": 1.5, "0.75 eV": 1.3, "1 eV": 6.2, "1.25 eV": 4.7, "1.5 eV": 3.3, "2 eV": 1.8, "3 eV": 3.5, "5 eV": 9.6}, "colour_CIELAB": {"L*": 45, "a*": -1, "b*": -15, "C*": 16}, "sunlight_absorbed_by_an_opaque_piece_percent": 66, "daylight_through_a_10_nm_film_percent": 81, "width_of_hyperbolic_range_eV": 0.12, "absorption_of_a_small_sphere_in_water_um2_per_um3": {"400 to 700 nm": 7.4, "700 to 1350 nm": 21}, "mean_interband_ε2_from_800_to_2500_nm": 3.5}, "ground_state": {"method": "r²SCAN+rVV10", "program": "dft", "energy_above_hull_meV_per_atom": 51, "magnetic_order": "none"}, "notes_on_the_results": {"notes": ["The free electrons' plasma energy is 3.64 eV (4.0 along a, 3.9 along b and 2.9 perpendicular to the ab plane). The plasmon is given for light polarised in the direction in which the crystal conducts best. That polarisation's ε₁ first rises through zero at 1.60 eV, but with an ε₂ of 2.3 that is too damped to count as a plasmon. With such a loss a zero counts only if its width is under a fifth of its energy, and this one's width is 0.60 eV. The lowest zero that is sharp, or has little loss, is the plasmon at 15.43 eV.", "Up to 8 eV, the mean ε₂ of the transitions between bands has local peaks of 7.2 at 1.1 eV and 9.6 at 5.1 eV. For light polarised in the direction in which the crystal conducts best, the ε₂ of the transitions between bands is already over 1 at 0.3 eV, the lowest energy that is looked at, so no onset is given. But it falls under 1 higher up. Counting only energies below 5 eV, it stays there longest from 2.05 eV, and that stretch ends at 2.38 eV. A clear window, in which it stays under 1 just above the plasmon, is looked for only where the plasmon lies under 5 eV.", "At 633 nm, depending on the polarisation, the reflectance runs from 9 to 17%, a contrast of 8 points.", "Between 0.5 and 5 eV, a small sphere of it in water absorbs with its most prominent peak at 1.29 eV, where its cross-section for each volume is 34 μm² per μm³ and ε is −3.0 + 2.8i for the polarisation that absorbs most. The sphere's plasmon needs ε₁ near −3.5 and a small ε₂.", "From 0.82 eV to 0.94 eV the crystal is hyperbolic: ε₁ is negative for one polarisation and positive for another, and in both larger in size than ε₂. The loss matters least at 0.88 eV, where ε is −13 + 3.6i along a and 7.4 + 5.1i perpendicular to the ab plane. Its lower end is set by the positive ε₁, and just beyond it ε is 2.8 + 3.3i perpendicular to the ab plane. Its upper end is set by the positive ε₁, and just beyond it ε is 9.9 + 10i perpendicular to the ab plane."]}, "run_times": {"this_property": ["r²SCAN+rVV10 single point with independent-particle optics (8 atoms, 250 k-points, 138 bands, k·p interpolation between the k-points): 40 s on 16 vCPUs (AMD EPYC)."]}}